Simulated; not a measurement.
{"formula": "ScRh4Sn2", "space_group": "R-3m", "property": "optical response and colour of a metal", "method": {"name": "r²SCAN", "program": "dft", "known_error": "In our tests on 21 metals, its reflectance near 633 nm missed the measured one by 4 percentage points in the median, but by 19 to 28 in copper, TiN and AuAl₂, and in an earlier test by 38 in VN."}, "notes": ["The spectrum is that of independent particles, without local fields or spin–orbit coupling. The free electrons' damping isn't calculated, but taken as 0.1 eV. The transitions between bands are smeared by 0.1 eV, and their lifetimes, which would smooth peaks and dips, are left out.", "A reflectance is a flat surface's at normal incidence, and the colour is that of its mirror reflection in daylight. They and ε are means over polarisations. The film is free-standing and has that mean ε, and the sunlight is AM1.5G. The sphere is far smaller than the wavelength, and a value for a range is a mean over photon energy. The dip is the lowest clear local minimum from 390 to 750 nm, and its place is only rough.", "The lowest plasmon is taken as the first energy at which ε₁ rises through zero with an ε₂ under 2, or under 5 if that zero is sharp. The strongest peak of energy loss can lie far higher. Over 8 eV ε₁ often grazes zero, so the plasmon can be many eV wide, and another zero could have counted. Its energy hasn't been tested against measurement."], "values": {"unscreened_plasma_energy_of_free_electrons_eV": 3.42, "least_unscreened_plasma_energy_over_polarisations_eV": 2.89, "polarisation_of_plasmon_and_onset": "across c", "lowest_plasmon_eV": 14.02, "interband_onset_eV": null, "reflectance_percent": {"450 nm": 45, "550 nm": 47, "633 nm": 52, "650 nm": 53}, "permittivity_at_633_nm": {"ε1": -0.77, "ε2": 16}, "dip_in_reflectance": {"wavelength_nm": 480, "reflectance_percent": 41}, "interband_ε2": {"0.5 eV": 53, "0.75 eV": 40, "1 eV": 37, "1.25 eV": 27, "1.5 eV": 24, "2 eV": 16, "3 eV": 17, "5 eV": 7.4}, "plasmonic_quality_−ε1/ε2_at_633_nm": 0.05, "colour_CIELAB": {"L*": 74, "a*": 4, "b*": 3, "C*": 5}, "sunlight_absorbed_by_an_opaque_piece_percent": 46, "daylight_through_a_10_nm_film_percent": 30, "width_of_hyperbolic_range_eV": 0.0, "absorption_of_a_small_sphere_in_water_um2_per_um3": {"400 to 700 nm": 15, "700 to 1350 nm": 5.2}, "mean_interband_ε2_from_800_to_2500_nm": 35}, "structure": {"cell": {"a": 4.399, "c": 21.653}, "sites": [["Sc", "3a", 0, 0, 0], ["Rh", "6c", 0, 0, 0.1243], ["Rh", "6c", 0, 0, 0.375], ["Sn", "6c", 0, 0, 0.2453]], "relaxed_in": "r²SCAN", "starting_structure": "a calculated one from the Alexandria database"}, "ground_state": {"method": "r²SCAN", "program": "dft", "energy_above_hull_meV_per_atom": 61, "magnetic_order": "none"}, "notes_on_the_results": {"notes": ["The free electrons' plasma energy is 3.42 eV (3.7 across c and 2.9 along c). The plasmon is given for light polarised across c, where the crystal conducts best. That polarisation's ε₁ first rises through zero at 1.34 eV, but with an ε₂ of 25 that is too damped to count as a plasmon. The lowest zero that is sharp, or has little loss, is the plasmon at 14.02 eV.", "Up to 8 eV, the mean ε₂ of the transitions between bands has local peaks of 53 at 0.5 eV and 17 at 3.0 eV. For light polarised across c, the ε₂ of the transitions between bands is already over 1 at 0.3 eV, the lowest energy that is looked at, so no onset is given. A clear window, in which it stays under 1 just above the plasmon, is looked for only where the plasmon lies under 5 eV.", "At 633 nm, by axis, ε is −1.6 + 16i across c and 0.88 + 17i along c.", "The absorption of a small sphere of it in water has no strong, clear peak between 0.5 and 5 eV, but rises to 71 μm² per μm³ by 5 eV. The sphere's plasmon needs ε₁ near −3.5 and a small ε₂.", "From 0.38 eV to 1.33 eV, ε₁ is negative for one polarisation and positive for another, and that is the widest of several such stretches. But to count as hyperbolic it has to be larger in size than ε₂ in both, and no such range is 0.05 eV wide. Within that stretch it comes nearest at 0.60 eV, where ε is −11 + 56i across c and 11 + 45i along c."]}, "run_times": {"this_property": ["r²SCAN single point with independent-particle optics (7 atoms, 500 k-points, 117 bands, k·p interpolation between the k-points): 79 s on 4 vCPUs (Intel Xeon)."]}}